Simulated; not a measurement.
{"formula": "Cu2O", "space_group": "Pn-3m", "property": "a dopant's or impurity's charge states, levels and formation energy", "of": {"defect": "Nb on Cu's site"}, "series": ["Guests on Cu's site in Cu2O (Pn-3m)", "Nb on Cu's site in different crystals"], "results": {"r²SCAN": {"method": {"name": "r²SCAN supercell at one k-point, searched from several starting structures in PBEsol, corrected for its size, and set against HSE06's band edges, with the energies of the states that are stable or nearly so from a larger supercell of 120 atoms", "program": "VASP 6.6.1 for the supercells and the alignment of the band edges, and our DFT code for the host's permittivities, gap in HSE06 and competing phases, with our own scripts for the search, the relaxations and the size correction", "known_error": "As it's run here, against 33 measured levels of 4d and 5d metals on a site (21 in Si or Ge), this method was 0.18 eV off on average, or 14% of the gap (35% at worst), and mostly too high, where guessing mid-gap is 26% off. Any that it didn't find in the gap (5) count as at its edge. That passed our mark. The tests of the method as it's run here weren't blind: the calculation, and our rules for which values count, were refined after results on those cases had been seen, though nothing was fitted to them. Formation energies were checked only for 8 interstitial 3d metals in Si, and were 0.43 eV (16%) from measured ones on average, and mostly too low.", "formation_energies": "They are VASP's, all raised by 0.14 eV, which is our DFT code's difference from it on single points at a charge of 0, each with its own elements. That is because VASP's PAW files here are lighter. At a charge of +2 the shifted energy still lies about 0.16 eV above our DFT code's."}, "values": {"host_band_gap_in_HSE06_eV": 2.03, "stable_charges": [0, -1, -2], "further_charges_may_be_stable": true, "transition_levels": [{"charges": "0/-1", "above_valence_band_eV": 1.8, "below_conduction_band_eV": 0.23}, {"charges": "-1/-2", "above_valence_band_eV": 1.93, "below_conduction_band_eV": 0.1}], "formation_energy_with_fermi_level_at_valence_band_top_eV": {"0": 6.25, "-1": 8.05, "-2": 9.99}, "formation_energy_with_fermi_level_in_mid_gap_eV": 6.25, "growth_for_these_energies": {"favours_the_defect": "most", "chemical_potentials_from_elements_at_0_K_eV": {"Nb": -6.19, "Cu": 0.0}, "in_equilibrium_with": ["the phases into which the crystal would decompose, in its place", "elemental Cu", "solid CuO from the Materials Project", "solid Nb₂O₅ from the Materials Project"]}, "unpaired_electrons": {"0": 2, "-1": 1, "-2": 0}}, "bader_charges": {"method": "Bader's partition of r²SCAN's density in our DFT code, on VASP's structures and spins, in units of e. They are usually much smaller than formal charges.", "by_the_cell's_charge": {"+2": {"guest": 1.52, "atom_that_it_replaces": 0.57, "nearest_neighbours": [{"element": "O", "count": 2, "mean_charge": -1.2, "in_the_perfect_crystal": -1.15}]}, "0": {"guest": 1.57, "atom_that_it_replaces": 0.57, "nearest_neighbours": [{"element": "O", "count": 2, "mean_charge": -1.14, "in_the_perfect_crystal": -1.15}]}, "−1": {"guest": 1.52, "atom_that_it_replaces": 0.57, "nearest_neighbours": [{"element": "O", "count": 2, "mean_charge": -1.16, "in_the_perfect_crystal": -1.15}]}, "−2": {"guest": 1.7, "atom_that_it_replaces": 0.57, "nearest_neighbours": [{"element": "O", "count": 2, "mean_charge": -1.15, "in_the_perfect_crystal": -1.15}]}}}, "second_code": {"method": "Our DFT code repeated the stable states in r²SCAN as single points on VASP's structures and spins, with its own PAW files and its own energies of the elements. It then searched each for a lower electronic state, with the spin free and the atoms held. The structures, the band edges, any change in a larger supercell and any hydrogen-like estimate are taken from the first calculation, so those aren't checked.", "levels_above_valence_band": {"(0/−1)": {"VASP_eV": 1.8, "dft_eV": 1.81, "difference_as_percent_of_the_gap": 0.1}, "(−1/−2)": {"VASP_eV": 1.93, "dft_eV": 2.02, "difference_as_percent_of_the_gap": 4.0}}, "formation_energy_from_the_elements_in_mid_gap": {"VASP_eV": -0.08, "dft_eV": 0.06}, "search_by_charge": {"+2": "It found no state more than 0.05 eV lower.", "0": "It found no state more than 0.05 eV lower.", "−1": "It found no state more than 0.05 eV lower.", "−2": "It found no state more than 0.05 eV lower."}}, "g0w0": {"method": "Our DFT code ran G₀W₀ from r²SCAN, without spin–orbit coupling, on the host's own cell, with a k-mesh of 4×4×4, and on the defect's closed shells, with the supercell's 54 sites and one k-point. A closed shell's quasiparticle gives the level with the atoms held, and our own code corrects that for the cell's size, taking its charge as a point. VASP's energy of the relaxation that follows is added where an electron leaves, and subtracted where one arrives. A level that takes several electrons at once is the mean of its steps. These levels weren't converged in the cell's size or checked against measurements, and a d or f level can depend strongly on the functional from which G₀W₀ starts.", "host's_gap_eV": 1.7, "levels": {"(−1/−2)": {"r²SCAN's_level_as_percent_of_HSE06's_gap": 95, "G₀W₀'s_level_above_its_valence_band_eV": 1.79, "as_percent_of_its_gap": 105, "steps": [{"from_charge": -2, "to_charge": -1, "G₀W₀'s_level_with_the_atoms_held_eV": 1.57, "r²SCAN's_relaxation_energy_eV": 0.49, "further_fall_to_the_orientation_as_found_eV": -0.16, "note": "That relaxation is to the final state as relaxed again from its copy nearest the initial structure. The further fall is probably an artefact of this supercell and its k-point. It enters the level as a relaxation does, since the larger supercell's change counts from the orientation as found.", "change_in_a_larger_supercell_eV": -0.1}]}}}}, "HSE06": {"method": {"name": "HSE06 supercell at one k-point, with the atoms relaxed from where r²SCAN left them after a search in PBEsol, and corrected for its size, with r²SCAN's changes of energy in a larger supercell of 120 atoms", "program": "Our DFT code, after the semilocal runs in VASP 6.6.1, with our own scripts for the search, the relaxations and the size correction", "known_error": "As it's run here, against 33 measured levels of 4d and 5d metals on a site (21 in Si or Ge), this method was 0.12 eV off on average, or 10% of the gap (32% at worst), and mostly too high, where guessing mid-gap is 26% off. Any that it didn't find in the gap (6) count as at its edge. That passed our mark. The tests of the method as it's run here weren't blind: the calculation, and our rules for which values count, were refined after results on those cases had been seen, though nothing was fitted to them."}, "values": {"host_band_gap_eV": 2.03, "stable_charges": null, "transition_levels": [{"charges": "+2/+1", "above_valence_band_eV": null, "below_conduction_band_eV": null}, {"charges": "+1/0", "above_valence_band_eV": 0.91, "below_conduction_band_eV": 1.13}, {"charges": "0/-1", "above_valence_band_eV": 1.83, "below_conduction_band_eV": 0.2}], "capture_of_a_carrier": {"charge_before": 1, "captures": "electron", "zero_phonon_line_eV": 1.13, "relaxation_energy_eV": 0.73, "mean_phonon_energy_meV": null, "huang_rhys_factor": null, "classical_barrier_to_nonradiative_capture_eV": null, "emission_peak_if_radiative_eV": null, "emission_width_at_300_K_eV": null}}}, "DD-RSH-CAM": {"method": {"name": "DD-RSH-CAM supercell at one k-point, with the atoms relaxed from where r²SCAN left them after a search in PBEsol, and corrected for its size, with r²SCAN's changes of energy in a larger supercell of 120 atoms", "program": "Our DFT code, after the semilocal runs in VASP 6.6.1, with our own scripts for the search, the relaxations and the size correction", "known_error": "As it's run here, against 31 measured levels of 4d and 5d metals on a site (21 in Si or Ge), this method was 0.17 eV off on average, or 13% of the gap (32% at worst), and mostly too high, where guessing mid-gap is 25% off. Any that it didn't find in the gap (6) count as at its edge. That passed our mark. It gave no value for 2 more. The tests of the method as it's run here weren't blind: the calculation, and our rules for which values count, were refined after results on those cases had been seen, though nothing was fitted to them."}, "values": {"host_band_gap_eV": 2.34, "stable_charges": null, "transition_levels": [{"charges": "+3/+2", "above_valence_band_eV": null, "below_conduction_band_eV": null}, {"charges": "+2/+1", "above_valence_band_eV": null, "below_conduction_band_eV": null}, {"charges": "+1/0", "above_valence_band_eV": null, "below_conduction_band_eV": null}]}}}, "formation_energy_from_the_elements_in_mid_gap": {"about": "The guest comes from its element at 0 K, and any atom that it replaces returns to its own, so no compound limits their chemical potentials. The Fermi level is in the middle of HSE06's gap, and each method has its own lowest charge there. The elements have r²SCAN's structures and magnetic orders in each method, but for weak moments and moves worth under 0.05 eV, and any change that r²SCAN found in a larger supercell is added in each. Unless it's noted otherwise, the r²SCAN and rev-vdW-DF2 values are VASP's, shifted by our DFT code's difference from it on single points in r²SCAN. The HSE06 value comes from the same code and supercells as its levels, with no dispersion forces. The rev-vdW-DF2 value comes from single points in VASP on r²SCAN's structures and spins, at each charge within 0.5 eV of the lowest in r²SCAN. HSE06's and rev-vdW-DF2's formation energies haven't been checked against measurements.", "r²SCAN": {"program": "VASP, shifted towards our DFT code", "charge": 0, "energy_eV": 0.06}, "HSE06": {"no_value": "It isn't settled in this method."}, "rev-vdW-DF2": {"program": "VASP, shifted towards our DFT code", "charge": 0, "energy_eV": 0.11}, "agreement": {"on_the_sign": "too near zero to tell", "spread_eV": 0.05}}, "explaining_quantities": {"about": "These are for the first supercell, and the charges that came out stable, except those whose energy is only an estimate. Each functional relaxes from the last one's structure, and stops once it's predicted to gain under 8 meV more (16 in r²SCAN, after its first step), so distances may be a few hundredths of an Å off its own minimum, or still the last one's. One k-point can split bonds that should be equal, by as much as 6% for a soft centre in a narrow gap, and so a splitting of that size doesn't show a real distortion. A guest's move off its site may be false too. Orbitals are Kohn–Sham ones at the supercell's one k-point, which misses the band edges, and count from that functional's own valence-band top with no correction for the cell's charge, so they aren't transition levels. The nearest atoms needn't all be bonded.", "host_band_edges_on_r²SCAN's_structure_with_the_mean_potentials_aligned": {"r²SCAN": {"valence_band_top_eV": 0.0, "conduction_band_bottom_eV": 0.79}, "HSE06": {"valence_band_top_eV": -0.82, "conduction_band_bottom_eV": 1.21}}, "host_static_permittivity_in_r²SCAN_principal_values": [9.2, 9.2, 9.2], "r²SCAN": {"moments_and_shares": "within VASP's atomic spheres", "nearest_atoms_of_the_replaced_atom_Å": {"O": [1.84, 1.84]}, "by_charge": {"+2": {"is_settled": false, "nearest_atoms_Å": {"O": [1.98, 1.98]}, "guest_off_its_site_Å": 0.02, "largest_move_of_a_host_atom_Å": 0.14, "the_cell's_moment_μB": 2, "moment_on_the_guest_μB": 1.29, "highest_filled_orbital": {"eV": -0.13, "percent_on_the_guest": 17}, "lowest_empty_orbital": {"eV": 0.41, "percent_on_the_guest": 13}}, "0": {"nearest_atoms_Å": {"O": [1.77, 2.05]}, "guest_off_its_site_Å": 0.22, "largest_move_of_a_host_atom_Å": 1.96, "the_cell's_moment_μB": 2, "moment_on_the_guest_μB": 0.89, "highest_filled_orbital": {"eV": 0.32, "percent_on_the_guest": 31}, "lowest_empty_orbital": {"eV": 0.99, "percent_on_the_guest": 18}}, "-1": {"nearest_atoms_Å": {"O": [1.77, 2.06]}, "guest_off_its_site_Å": 0.26, "largest_move_of_a_host_atom_Å": 2.07, "the_cell's_moment_μB": 1, "moment_on_the_guest_μB": 0.34, "highest_filled_orbital": {"eV": 0.62, "percent_on_the_guest": 27}, "lowest_empty_orbital": {"eV": 1.07, "percent_on_the_guest": 12}}, "-2": {"nearest_atoms_Å": {"O": [1.81, 1.93]}, "guest_off_its_site_Å": 0.24, "largest_move_of_a_host_atom_Å": 2.03, "the_cell's_moment_μB": 0, "highest_filled_orbital": {"percent_on_the_guest": 16}, "lowest_empty_orbital": {"eV": 1.05, "percent_on_the_guest": 13}}}}, "HSE06": {"moments_and_shares": "Hirshfeld's and Voronoi's, in our DFT code", "nearest_atoms_of_the_replaced_atom_Å": {"O": [1.84, 1.84]}, "by_charge": {"+2": {"is_settled": false, "nearest_atoms_Å": {"O": [1.95, 1.95]}, "guest_off_its_site_Å": 0.02, "largest_move_of_a_host_atom_Å": 0.12, "the_cell's_moment_μB": 2, "moment_on_the_guest_μB": 1.52, "highest_filled_orbital": {"eV": -0.14, "percent_on_the_guest": 14}, "lowest_empty_orbital": {"eV": 1.25, "percent_on_the_guest": 22}}, "+1": {"is_settled": false, "nearest_atoms_Å": {"O": [1.96, 1.96]}, "guest_off_its_site_Å": 0.02, "largest_move_of_a_host_atom_Å": 0.12, "the_cell's_moment_μB": 3, "moment_on_the_guest_μB": 1.73, "highest_filled_orbital": {"eV": 0.67, "percent_on_the_guest": 22}, "lowest_empty_orbital": {"eV": 2.18, "percent_on_the_guest": 16}}, "0": {"is_settled": false, "nearest_atoms_Å": {"O": [1.75, 2.04]}, "guest_off_its_site_Å": 0.24, "largest_move_of_a_host_atom_Å": 1.93, "the_cell's_moment_μB": 2, "moment_on_the_guest_μB": 1.21, "highest_filled_orbital": {"eV": 0.51, "percent_on_the_guest": 40}, "lowest_empty_orbital": {"eV": 2.15, "percent_on_the_guest": 22}}, "-1": {"is_settled": false, "nearest_atoms_Å": {"O": [1.76, 2.05]}, "guest_off_its_site_Å": 0.26, "largest_move_of_a_host_atom_Å": 2.03, "the_cell's_moment_μB": 1, "moment_on_the_guest_μB": 0.49, "highest_filled_orbital": {"eV": 1.06, "percent_on_the_guest": 32}, "lowest_empty_orbital": {"eV": 2.27, "percent_on_the_guest": 14}}}}, "DD-RSH-CAM": {"moments_and_shares": "Hirshfeld's and Voronoi's, in our DFT code", "nearest_atoms_of_the_replaced_atom_Å": {"O": [1.84, 1.84]}, "by_charge": {"+3": {"is_settled": false, "nearest_atoms_Å": {"O": [1.93, 1.95]}, "guest_off_its_site_Å": 0.07, "largest_move_of_a_host_atom_Å": 0.14, "the_cell's_moment_μB": 1, "moment_on_the_guest_μB": 1.33, "highest_filled_orbital": {"eV": 1.09, "percent_on_the_guest": 3}, "lowest_empty_orbital": {"eV": 2.59, "percent_on_the_guest": 12}}, "+2": {"is_settled": false, "nearest_atoms_Å": {"O": [1.96, 1.96]}, "guest_off_its_site_Å": 0.0, "largest_move_of_a_host_atom_Å": 0.13, "the_cell's_moment_μB": 2, "moment_on_the_guest_μB": 1.32, "highest_filled_orbital": {"eV": 1.25, "percent_on_the_guest": 1}, "lowest_empty_orbital": {"eV": 2.39, "percent_on_the_guest": 16}}, "+1": {"is_settled": false, "nearest_atoms_Å": {"O": [1.95, 1.95]}, "guest_off_its_site_Å": 0.01, "largest_move_of_a_host_atom_Å": 0.12, "the_cell's_moment_μB": 3, "moment_on_the_guest_μB": 1.43, "highest_filled_orbital": {"eV": 0.96, "percent_on_the_guest": 0}, "lowest_empty_orbital": {"eV": 3.23, "percent_on_the_guest": 32}}, "0": {"is_settled": false, "nearest_atoms_Å": {"O": [1.74, 1.98]}, "guest_off_its_site_Å": 0.17, "largest_move_of_a_host_atom_Å": 1.93, "the_cell's_moment_μB": 2, "moment_on_the_guest_μB": 1.09, "highest_filled_orbital": {"eV": 0.8, "percent_on_the_guest": 43}, "lowest_empty_orbital": {"eV": 2.91, "percent_on_the_guest": 22}}}}}, "structure": {"host": {"relaxed_in": "r²SCAN", "relaxed_by": "our DFT code", "origin_choice": 2, "cell": {"a": 4.247}, "sites": [["Cu", "4b", 0, 0, 0], ["O", "2a", 0.25, 0.25, 0.25]], "starting_structure": "a measured one from the Crystallography Open Database"}, "defect_in_r²SCAN": {"supercell_vectors_Å": [[0.0, -4.247, -8.493], [-8.493, 0.0, 4.247], [-4.247, 8.493, 0.0]], "the_16_nearest_atoms_from_the_guest_by_charge_Å": {"+2, not settled": [["O", 1.18, 1.14, 1.1], ["O", -1.13, -1.13, -1.16], ["Cu", 0.0, -2.04, 2.05], ["Cu", -2.06, 0.01, 2.03], ["Cu", -2.07, 2.04, -0.03], ["Cu", 2.09, -2.02, -0.01], ["Cu", 0.02, 2.05, -2.08], ["Cu", 2.07, 0.01, -2.07], ["Cu", 0.02, 2.16, 2.11], ["Cu", -2.17, -2.13, 0.0], ["Cu", 0.03, -2.16, -2.17], ["Cu", 2.2, -0.01, 2.13], ["Cu", -2.17, 0.01, -2.18], ["Cu", 2.21, 2.17, -0.04], ["O", 1.04, -3.15, 1.0], ["O", -1.02, -1.0, 3.16]], "0": [["O", -0.91, -1.17, 0.96], ["O", 1.32, 1.23, 0.97], ["Cu", -1.73, 0.11, -1.98], ["Cu", -0.1, -1.61, -2.1], ["Cu", -1.94, 2.06, 0.11], ["Cu", -2.09, -1.87, -0.51], ["Cu", 2.2, -1.96, 0.13], ["Cu", 2.23, 0.13, -2.07], ["Cu", 0.2, 2.26, 2.05], ["Cu", 0.08, 2.29, -2.1], ["Cu", 2.32, 0.11, 2.09], ["Cu", -2.01, 0.21, 2.49], ["Cu", 0.23, -2.01, 2.55], ["Cu", 2.34, 2.41, -0.03], ["O", 1.23, -3.04, 1.3], ["O", -3.1, 1.14, 1.27]], "-1": [["O", -1.04, -1.04, 0.99], ["O", 1.33, 1.27, 0.93], ["Cu", -1.64, 0.23, -1.94], ["Cu", 0.18, -1.63, -1.98], ["Cu", -1.89, -1.93, -0.6], ["Cu", -1.89, 2.1, 0.0], ["Cu", 2.13, -1.9, -0.05], ["Cu", 0.19, 2.3, 2.01], ["Cu", 2.31, 0.1, 2.0], ["Cu", 2.28, 0.18, -2.15], ["Cu", -1.95, 0.25, 2.47], ["Cu", 0.05, 2.33, -2.15], ["Cu", 0.26, -1.98, 2.47], ["Cu", 2.3, 2.42, -0.13], ["O", 1.23, -3.0, 1.19], ["O", -3.02, 1.22, 1.25]], "-2": [["O", 0.84, -1.03, -1.23], ["O", 0.37, 1.84, 0.42], ["Cu", -0.1, -1.81, 1.85], ["Cu", 1.93, -0.35, 1.86], ["Cu", -2.03, -1.84, 0.21], ["Cu", -2.26, -0.25, -1.6], ["Cu", 2.34, 1.49, 0.34], ["Cu", -1.89, -0.22, 2.2], ["Cu", -0.66, -2.14, -1.86], ["Cu", -0.27, 2.15, 2.15], ["Cu", -0.2, 2.12, -2.21], ["Cu", -2.35, 2.04, 0.03], ["Cu", 2.45, -0.04, -2.03], ["Cu", 2.25, -2.37, 0.15], ["O", 1.12, 1.05, -3.0], ["O", -3.13, 1.04, 1.41]]}}}, "notes": {"on all the methods": ["Charges from +4 to −2 were calculated, in a supercell of 54 atoms whose images lie 9.5 Å apart. There, at one mean-value k-point, away from Γ, VASP relaxed 96 defect structures with PBEsol, and then, with r²SCAN, the best at each charge that the defect held. A relaxation stops, often at its first step in the second functional, once it is predicted to gain under 4 meV more in the first or 8 meV in the second (16 after its first step), and that gain is counted. One that runs out of steps may have up to 50 meV left. The size correction (after Kumagai and Oba) uses a static permittivity of 9.2. Of the structures in PBEsol, 48 began from random distortions, at charges of +3, +2, +1, 0, −1 and −2. Where PBEsol left other forms near the best there, the lowest few were relaxed in r²SCAN too. Last, five in PBEsol began from the best structure of a nearby charge. That stage, with its finds carried to nearby charges, lowered the first supercell's own state by 0.42 eV at 0 and 0.14 eV at −2. Since the first supercell's size can decide between close structures, two more of them, at charges of +2 and −1, were relaxed in r²SCAN in a larger one too. For the charge −1 such a structure lies 0.14 eV (7% of HSE06's gap) below the earlier choice there, and 0.06 eV below it in the first supercell. It takes that one's place in both cells. A structure that was replaced didn't go on to the hybrids, in which it could be the lower.", "Only the nearest neighbours are listed, so longer bonds may be left out.", "Every value leaves out spin–orbit coupling, which in r²SCAN narrows the host's gap by 0.09 eV (11%).", "The host was relaxed with its symmetry kept. On a coarser k-mesh that both codes took, VASP's gap with the supercell's PAW files differs from our DFT code's in HSE06 by +0.007 eV (+0.4%), and in DD-RSH-CAM by +0.018 eV (+0.8%).", "DD-RSH-CAM's share of exact exchange comes from the electronic permittivity in r²SCAN, and wasn't made self-consistent. Fitted to the screening in the random-phase approximation on r²SCAN's bands, its inverse range is 1.37 Å⁻¹.", "The search can still miss a lower structure. In 91 settled defects of a random sample, twelve further random starting structures at each charge that they held lowered the least energy at some Fermi level by over 0.1 eV in 11, in r²SCAN's first supercell. The median of those falls was 0.4 eV (17% of the gap), and the largest 1.9 eV. Counting unstable charges too, 27 of 424 states fell by over 0.1 eV. This record's values include no such further random structures.", "At a charge of 0 and −2, the stage with random starts replaced the search's earlier state, for a gain of under 0.5 eV. That earlier state didn't go on to any larger supercell or hybrid, where it could be the lower. ", "To scale any error here, 0.1 eV is 4.9% of this crystal's gap in HSE06. The tests and other runs of ours that the methods' notes cite mostly used earlier builds of the programs."], "on r²SCAN": ["Aligned by the mean electrostatic potential, HSE06's valence-band top lies 0.82 eV below r²SCAN's, and its conduction-band bottom 0.42 eV above r²SCAN's, whose gap is 0.79 eV with the supercell's settings. Unless it is said below, a deep level stays put while those edges move, so its depth changes by that edge's shift.", "With r²SCAN, VASP also relaxed the states that are stable or nearly so in a larger supercell, of 120 atoms whose images lie 12.7 Å apart, and corrected them likewise. That changed their energies by +0.10 eV at +2, +0.05 eV at +1, −0.09 eV at 0, −0.09 eV at −1 and −0.19 eV at −2. One more state was run in that cell, but at a charge of +3, a carrier that was held in the first cell didn't stay localised there by our test, which can be too strict, so its energy is less sure. The results include those changes, while the structures and the relaxation that follows a capture are the first cell's. Any other charge takes the change of the nearest one that was repeated, or of that one's earlier structure where the larger cell chose another. Counting from the valence-band top, and with the structures that the larger cell chose, the first cell alone gave (+2/0) at 0.61 eV; (0/−1) at 1.80 eV. Not all of that is settled. A still larger cell might move (−1/−2) by up to as much again, either way.", "At a charge of +2, with two unpaired electrons and 72% of the atoms' spin on one Nb, it has 2 O at 1.98 Å, where Cu had 2 O at 1.84 Å. At a charge of 0, with two unpaired electrons and 50% of the atoms' spin on one Nb, it has 2 O at 1.77 to 2.05 Å, where Cu had 2 O at 1.84 Å, and one O atom has moved 2.0 Å off its site. At a charge of −1, with one unpaired electron and 54% of the atoms' spin on one Nb and one Cu, it has 2 O at 1.77 to 2.06 Å, where Cu had 2 O at 1.84 Å, and lies 0.3 Å off the site, and one O atom has moved 2.1 Å off its site. At a charge of −2, it has 2 O at 1.81 to 1.93 Å, where Cu had 2 O at 1.84 Å, and one O atom has moved 2.0 Å off its site.", "At a charge of +4 it or the atoms near it can rearrange, but the best such structure that was found misses being stable by 0.73 eV where it comes nearest: it has 2 O at 1.92 Å, where Cu had 2 O at 1.84 Å, and lies 0.5 Å off the site.", "These energies put the crystal 34 meV per atom above its competing phases of other formulas, so it is taken as level with them, which narrows the chemical potentials' range or fixes them.", "The following capture's numbers are only for information, and aren't settled, since the energy of one of its two charges isn't. At a charge of +2 the defect can capture an electron from the conduction-band bottom, which frees 1.42 eV. The atoms then move, by 1.9 amu^½ Å in mass-weighted distance, and give 0.07 eV to phonons, so the emission peaks at 1.35 eV. Of that relaxation, 0.03 eV is the correction for the cell's size, mostly for the ions' polarisation beyond it. The motion and its forces are only those within the cell. They relax too little within the cell for the phonons' energy to be told from noise, but by a classical estimate the band is 0.14 eV wide at half its height at 300 K. As it came, that energy is 43 meV, for a Huang–Rhys factor of 1.6, which is only for information. The two states' parabolas cross 6.7 eV up, which is the classical barrier to capture without light. Any error in HSE06's gap passes into these energies. This capture is at the level (+2/+1), 0.61 eV above the valence-band top and 1.42 eV below the conduction-band bottom. That isn't among the levels above, since the state at a charge of +1 misses being stable by 0.10 eV where it comes nearest. In that state, with three unpaired electrons and 53% of the atoms' spin on one Nb, it has 2 O at 1.98 Å, where Cu had 2 O at 1.84 Å.", "Where Nb has a partly filled d or f shell, its levels are less sure, since r²SCAN misplaces such a shell. That near the conduction-band bottom, and at so high a charge, (−1/−2) may not lie in the gap at all, given the error of the correction for the cell's size.", "At a charge of +2, but for the move of the valence-band top to HSE06's, holes are bound hardly more deeply than in the perfect crystal, if at all, and may lie on the host. So that charge isn't counted. Whether a charge more positive than 0 is stable isn't known, since that turns on an energy that this method can't give.", "These numbers aren't settled, and are only for information. With the Fermi level at the valence-band top, the formation energy came out at 5.95 eV at a charge of +4, 5.30 eV at +3, 5.22 eV at +2 and 5.84 eV at +1. Counted from the valence-band top, the runs put the level (+2/0) at 0.51 eV.", "O₂ is taken as no richer than at 1000 K and 1 bar, and all else is at 0 K.", "The level (0/−1) lies inside r²SCAN's own conduction band, and would leave the gap if it moved with that edge to HSE06's. The level (−1/−2) lies inside r²SCAN's own conduction band, and would leave the gap if it moved with that edge to HSE06's. The charge −1 is stable by only 0.06 eV, which is within this method's error, so it may not be stable at all.", "The chemical potentials rest on energies at 0 K in r²SCAN, by our DFT code, of the elements, the host and any competing phases, each relaxed within its symmetry and searched for lower magnetic states in small cells. Those phases were picked from lists of known and predicted crystals by earlier calculations and learned potentials' estimates, so one may have been missed. Unmeasured cells that seem to be only the host with a little of the guest weren't counted."], "on HSE06": ["Our DFT code then relaxed the perfect cell and eight of the defect's structures in HSE06, on the same lattice. The perfect cell's atoms moved by up to 0.01 Å, which gained 0.01 eV, and the defect's structures were given the same moves beforehand. The valence-band top is the perfect cell's highest level, moved by HSE06's step from its k-point to the true top, and the gap of 2.0 eV is HSE06's by our DFT code.", "The study in r²SCAN has these doubts. At a charge of +2, but for the move of the valence-band top to HSE06's, holes are bound hardly more deeply than in the perfect crystal, if at all, and may lie on the host. So that charge isn't counted. Whether a charge more positive than 0 is stable isn't known, since that turns on an energy that this method can't give. The hybrid started only from its structures, so a level beside a charge of +2 isn't settled here either.", "At each structure's end our DFT code searched for a lower electronic state, with the net spin free. The atoms were held in that search, so it can miss a state that is lower only once they have moved. For the states that count it found none more than 0.03 eV lower.", "With r²SCAN, VASP also relaxed the states that are stable or nearly so in a larger supercell, of 120 atoms whose images lie 12.7 Å apart, and corrected them likewise. That changed their energies by +0.10 eV at +2, +0.05 eV at +1, −0.09 eV at 0, −0.09 eV at −1 and −0.19 eV at −2. One more state was run in that cell, but at a charge of +3, a carrier that was held in the first cell didn't stay localised there by our test, which can be too strict, so its energy is less sure. HSE06 wasn't run in that cell, and its energies at those charges are given the same changes. A still larger cell might move a level by up to as much again, either way. Any other charge takes the change of the nearest one that was repeated, or of that one's earlier structure where the larger cell chose another.", "As the Fermi level rises through the gap, the defect's charge seems to go from +2 to +1, then 0, then −1. (+2/+1) isn't settled, and came out 0.30 eV above the valence-band top and 1.73 eV below the conduction-band bottom. (+1/0) lies 0.91 eV above the valence-band top and 1.13 eV below the conduction-band bottom. (0/−1) lies 1.83 eV above the valence-band top and 0.20 eV below the conduction-band bottom.", "Counting from the valence-band top, the study from r²SCAN's energies, in the same gap, has (+2/0) at 0.51 eV; (0/−1) at 1.80 eV; (−1/−2) at 1.93 eV. Not all of that study's levels are settled.", "At a charge of +2, with two unpaired electrons and 71% of the atoms' spin on one Nb, it has 2 O at 1.95 Å, where Cu had 2 O at 1.84 Å. At a charge of +1, with three unpaired electrons and 55% of the atoms' spin on one Nb, it has 2 O at 1.96 Å, where Cu had 2 O at 1.84 Å. At a charge of 0, with two unpaired electrons and 56% of the atoms' spin on one Nb, it has 2 O at 1.75 to 2.04 Å, where Cu had 2 O at 1.84 Å, and one O atom has moved 1.9 Å off its site. At a charge of −1, with one unpaired electron and 44% of the atoms' spin on one Nb, it has 2 O at 1.76 to 2.05 Å, where Cu had 2 O at 1.84 Å, and lies 0.3 Å off the site, and one O atom has moved 2.0 Å off its site.", "At a charge of −2 it can rearrange, but the best such structure that was found misses being stable by 0.35 eV where it comes nearest: it has 2 O at 1.78 to 1.91 Å, where Cu had 2 O at 1.84 Å, and one O atom has moved 2.0 Å off its site.", "The defect's own relaxation in HSE06 gained 0.68 eV at +4, 0.05 eV at +3, 0.04 eV at +2, 0.05 eV at +1, 0.12 eV at 0, 0.08 eV at −1 and 0.18 eV at −2.", "At a charge of +1 the defect can capture an electron from the conduction-band bottom, which frees 1.13 eV. The atoms then rearrange, by 12.3 amu^½ Å in mass-weighted distance, and give 0.73 eV to phonons, so the emission peaks at 0.39 eV. Of that relaxation, 0.02 eV is the correction for the cell's size, mostly for the ions' polarisation beyond it. The motion and its forces are only those within the cell. An atom moves by 1.5 Å or more, even to the nearest copy of the final structure. Any error in HSE06's gap passes into these energies. So this capture's relaxation may include a step from one well to another, which one pair of parabolas doesn't describe, and no phonon energy, Huang–Rhys factor, barrier or width is given. This isn't the light of a transition within Nb's own d or f shells, which wasn't calculated. By these energies so much of what the capture frees goes to phonons that it would hardly give light, so its peak is only for information. This hybrid's light, as it's calculated here, wasn't checked against measurement.", "Where Nb has a partly filled d or f shell, its levels are less sure, since its starting structures and spins come from semilocal functionals, and a hybrid too can misplace such a shell."], "on DD-RSH-CAM": ["Our DFT code then relaxed the perfect cell and eight of the defect's structures in DD-RSH-CAM, on the same lattice. The perfect cell's atoms moved by up to 0.01 Å, which gained 0.01 eV, and the defect's structures were given the same moves beforehand. The valence-band top is the perfect cell's highest level, moved by DD-RSH-CAM's step from its k-point to the true top, and the gap of 2.3 eV is DD-RSH-CAM's by our DFT code. DD-RSH-CAM's share of exact exchange falls from 100% at short range to 12% at long range, which is the inverse of the crystal's electronic permittivity, and is half way between at 0.3 Å. In our tests DD-RSH-CAM gives Cu₂O its measured gap, but makes those of CuCl, CuBr and CuI 0.5 to 0.8 eV too wide.", "The study in r²SCAN has these doubts. At a charge of +2, but for the move of the valence-band top to HSE06's, holes are bound hardly more deeply than in the perfect crystal, if at all, and may lie on the host. So that charge isn't counted. Whether a charge more positive than 0 is stable isn't known, since that turns on an energy that this method can't give. The hybrid started only from its structures, so a level beside a charge of +2 isn't settled here either.", "At each structure's end our DFT code searched for a lower electronic state, with the net spin held, since that search didn't finish in the perfect cell. The atoms were held in that search, so it can miss a state that is lower only once they have moved. For the states that count it found none more than 0.03 eV lower.", "With r²SCAN, VASP also relaxed the states that are stable or nearly so in a larger supercell, of 120 atoms whose images lie 12.7 Å apart, and corrected them likewise. That changed their energies by +0.10 eV at +2, +0.05 eV at +1, −0.09 eV at 0, −0.09 eV at −1 and −0.19 eV at −2. One more state was run in that cell, but at a charge of +3, a carrier that was held in the first cell didn't stay localised there by our test, which can be too strict, so its energy is less sure. DD-RSH-CAM wasn't run in that cell, and its energies at those charges are given the same changes. A still larger cell might move a level by up to as much again, either way. Any other charge takes the change of the nearest one that was repeated, or of that one's earlier structure where the larger cell chose another.", "As the Fermi level rises through the gap, the defect's charge seems to go from +3 to +2, then +1, then 0. (+3/+2) isn't settled, and came out 0.84 eV above the valence-band top and 1.50 eV below the conduction-band bottom. (+2/+1) isn't settled, and came out 1.08 eV above the valence-band top and 1.26 eV below the conduction-band bottom. (+1/0) isn't settled, and came out 2.14 eV above the valence-band top and 0.21 eV below the conduction-band bottom. No negative state was found to be stable in the gap (though the crossing (0/−1) lies only 0.07 eV inside the conduction band).", "Counting from the valence-band top, the study from r²SCAN's energies, in HSE06's gap of 2.0 eV, has (+2/0) at 0.51 eV; (0/−1) at 1.80 eV; (−1/−2) at 1.93 eV. That puts (+2/0) 1.52 eV, (0/−1) 0.23 eV and (−1/−2) 0.10 eV below HSE06's conduction-band bottom. Not all of that study's levels are settled.", "At a charge of +3, with one unpaired electron, it has 2 O at 1.94 Å, where Cu had 2 O at 1.84 Å. At a charge of +2, with two unpaired electrons, it has 2 O at 1.96 Å, where Cu had 2 O at 1.84 Å. At a charge of +1, with three unpaired electrons, it has 2 O at 1.95 Å, where Cu had 2 O at 1.84 Å. At a charge of 0, with two unpaired electrons, it has 2 O at 1.74 to 1.98 Å, where Cu had 2 O at 1.84 Å, and one O atom has moved 1.9 Å off its site.", "The defect's own relaxation in DD-RSH-CAM gained 0.91 eV at +4, 0.32 eV at +3, 0.06 eV at +2, 0.08 eV at +1, 0.27 eV at 0, 0.21 eV at −1 and 0.46 eV at −2.", "The following capture's numbers are only for information, and aren't settled, since its level isn't. At a charge of +2 the defect can capture an electron from the conduction-band bottom, which frees 1.26 eV. The atoms then move, by 1.0 amu^½ Å in mass-weighted distance, and give 0.04 eV to phonons, so the emission peaks at 1.22 eV. They relax too little within the cell for the phonons' energy to be told from noise, but by a classical estimate the band is 0.11 eV wide at half its height at 300 K. As it came, that energy is 56 meV, for a Huang–Rhys factor of 0.7, which is only for information. The two states' parabolas cross 9.1 eV up, which is the classical barrier to capture without light. Any error in DD-RSH-CAM's gap passes into these energies.", "Where Nb has a partly filled d or f shell, its levels are less sure, since its starting structures and spins come from semilocal functionals, and a hybrid too can misplace such a shell. "]}, "run_times": ["HSE06 single point, with a search for lower states, in our DFT code, 2 runs (54 atoms): 329 to 1,699 s each on 8 vCPUs (AMD EPYC, Intel Xeon).", "HSE06 relaxation, with a search for lower states, in our DFT code, 10 runs (54 atoms): 165 to 4,386 s each on 8 vCPUs (AMD EPYC, Intel Xeon).", "HSE06 band edges of the host in our DFT code (6 atoms): 7 s on 16 vCPUs (AMD EPYC).", "DD-RSH-CAM single point, with a search for lower states, in our DFT code, 2 runs (54 atoms): 1,317 to 2,139 s each on 8 vCPUs (AMD EPYC, Intel Xeon).", "DD-RSH-CAM relaxation, with a search for lower states, in our DFT code, 10 runs (54 atoms): 234 to 7,614 s each on 8 vCPUs (AMD EPYC, Intel Xeon).", "DD-RSH-CAM band edges of the host in our DFT code (6 atoms): 8 s on 16 vCPUs (AMD EPYC).", "HSE06 single point of a reference in our DFT code, 2 runs (1 atoms): 20 to 38 s each on 8 vCPUs (AMD EPYC).", "r²SCAN single point, with a search for lower states, in our DFT code, 5 runs (54 atoms): 81 to 364 s each on 8 vCPUs (Intel Xeon).", "r²SCAN single point of a reference in our DFT code, 2 runs (1 atoms): 4 to 5 s each on 8 vCPUs (AMD EPYC).", "G₀W₀ of the host in our DFT code (6 atoms): 28 s on 16 vCPUs (Intel Xeon).", "G₀W₀ of a doped supercell in our DFT code (54 atoms): 132 s on 16 vCPUs (AMD EPYC)."]}